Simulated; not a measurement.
{"formula": "RbTl2WF6", "space_group": "C2/m", "property": "band gap", "method": {"name": "HSE06, without phonons or spin–orbit coupling", "program": "dft", "known_error": "In our one test on a magnet of a 4d or 5d metal HSE06's gap was about 2 eV wider than the measured one, and in 44 magnetic insulators of 3d metals it missed by 0.7 eV on average."}, "notes": ["Spin–orbit coupling, which is left out, may narrow this gap.", "In our tests on 202 insulators with thallium, it took 0.15 eV off the gap in the median, and up to 1.0.", "An atomic sphere holds only a third to three quarters of a 4d or 5d ion's spin.", "Coordinates of k are in the reciprocal axes of the conventional cell.", "The remaining notes are on the crystal's structure and ground state.", "The gap in r²SCAN+U may be too narrow, but a U on Mo or W can also open a gap in a crystal that is really a metal.", "The magnetic orders were compared without spin–orbit coupling, which is strong on W, and can change which is lowest.", "r²SCAN+U can choose the wrong magnetic order, or give one to a crystal that really has none."], "caution": "The crystal's structure or ground state is in some doubt; see the notes after the results.", "values": {"band_gap_eV": 1.5, "gap_type": "direct", "valence_top_at": "zone-boundary point k = (1, 0, 0)", "conduction_bottom_at": "zone-boundary point k = (1, 0, 0)", "least_direct_gap_eV": 1.5, "band_gap_with_spin_orbit_eV": null, "sizes_of_the_largest_moments_within_atomic_spheres_μB": {"W": 1.49}}, "structure": {"cell": {"a": 10.871, "b": 6.162, "c": 6.82, "beta": 121.43}, "sites": [["Rb", "2a", 0, 0, 0], ["Tl", "4i", 0.2371, 0, 0.7165], ["W", "2d", 0, 0.5, 0.5], ["F", "4i", 0.2962, 0, 0.2058], ["F", "8j", 0.0766, 0.27, 0.3651]], "relaxed_in": "r²SCAN+U (U = 3 eV on W)", "starting_structure": "a calculated one from the Alexandria database"}, "ground_state": {"method": "r²SCAN+U", "program": "dft", "energy_above_hull_meV_per_atom": 40, "band_gap_eV": 1.76, "band_gap_with_spin_orbit_eV": 1.55, "magnetic_order": "ferromagnetic", "kind_of_order_is_decided_in_this_method": false}, "notes_on_the_results": {"notes": ["Both edges belong to the majority spin.", "The valence bands are as high at the zone-boundary point k = (0, 0, 0.5), to within 0.01 eV.", "HSE06 with spin–orbit coupling isn't set up here for magnets. The change that the coupling makes in r²SCAN+U would leave a gap of 1.29 eV, but what it does to this partly filled shell there needn't hold in HSE06.", "The remaining notes are on the crystal's structure and ground state.", "The lowest calculated mixture of competing phases rests on the fitted energy of W, with which that metal's compounds are usually off by 0.1 eV for each of its atoms, and seldom by over 0.3. Alloys and other metal-rich compounds of W are left out in r²SCAN+U, and one of them might lower the mixture.", "The magnetic order is undecided, since the lowest states are too close to rank with confidence.", "The gap depends on the order: in r²SCAN+U and on the same k-points, another state, with opposed spins and no net moment, has a gap that is 0.07 eV wider."]}, "run_times": {"this_property": ["HSE06 single point with band energies (10 atoms, 36 k-points, bands at 4 k-points, spin-polarised): 33 s on 16 vCPUs (Intel Xeon).", "PBEsol+U single point (10 atoms, 16 k-points, spin-polarised): 4 s on 4 vCPUs (AMD EPYC).", "HSE06 single point (10 atoms, 36 k-points, spin-polarised): 11 s on 16 vCPUs (AMD EPYC).", "Together these used 12 vCPU-minutes."]}}